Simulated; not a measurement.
{"material": "Hf0.5Zr0.5O2, as a (101) film at -1% biaxial strain", "series": ["Hf0.5Zr0.5O2, in a cell of 32 formula units, as a film at -1% strain: the film's plane changes", "Hf0.5Zr0.5O2, in a cell of 32 formula units, as a (101) film: the strain changes", "Fluorite oxides, in a cell of 32 formula units, as a (101) film at -1% strain: the host changes"], "method": "Plane-wave PAW DFT in our DFT code, with static nuclei, in a neutral periodic cell of 32 formula units, Hf16Zr16O64. Structures were searched with the learned potential PET-MAD, which also proposed the steps, and relaxed on r²SCAN+rVV10's forces at the k-point (¼, ¼, ¼). Values in r²SCAN, PBEsol and LDA are each relaxed again in that functional, on its own lattice, and HSE06's are single points on the r²SCAN+rVV10 structures. Energies, gaps and charges are taken on four k-points that include Γ, after a search for lower electronic states, which also tries spin in the main method, and in the others if the gap is narrow. A gap is between the last filled and the first empty level there, a defect's included. The smooth cutoff is centred at 570 eV, or 510 eV in HSE06. The film is a bulk cell with no surfaces, whose plane is held at this strain from the same composition's stress-free polar phase (positive is tensile). It can stretch and shear out of that plane. The polar phase's long axis is a, its polar and spacer layers alternate along b, and its polar axis is c. Space groups are those of the pure oxides. The starting state was tested for a plateau by relaxing its atoms further, towards 0.001 eV/Å, and then its cell if they moved, and any fall of over 0.5 meV per formula unit was kept. The reversed states and any minimum on a route weren't tested so. The cations are in one fixed quasi-random arrangement. Coordinations are Hoppe's effective ones, with their weighted bond lengths. Uniform reversal is a climbing elastic band on which the rows of anions along c are held in step, as is the ions' net shift along a and b. The atoms are otherwise free. A barrier is its top over the starting state. That top wasn't tested for a second unstable direction, so a lower way may lie beside it. The polarisation is half the charge that a reversal moves along c, by Berry phases. Those phases, and the images' and the reversed state's energies, are at (¼, ¼, ¼). The steepest slope is the field along c at which the band's own path would run downhill throughout. Nothing is relaxed in a field, so it only estimates the intrinsic coercive field. Real films switch by nuclei and moving walls, at lower fields. The free path holds no atoms, and its barrier depends on the cell's size. It was searched with PET-MAD, on which its way between the saddles rests. The other methods have only the saddle that is highest in the main one.", "known_errors": ["The checks against measurements give mean differences, for r²SCAN+rVV10 unless another method is named. Our marks were set beforehand. A value's is in brackets, and changes between compositions or stresses have to be within 50% of their size, with 80% going the right way.", "The polarisation by the tetragonal route, against spontaneous ones inferred from Y-doped HfO2 films: 12% off on 3 values (mark 20%). This met our marks.", "That polarisation, against √3 times the remanent one of (111) HfO2 films with Ce, Y or Zr: 2.1 times as large on 5 values (mark 20%); the changes are 46% off; 2 of 2 go the right way. This missed our marks. A remanent value counts only the part of a film that is polar and switches.", "The steepest slope of a uniform reversal's energy against its polarisation, on the route where it's least, against the coercive fields along c of (111) HfO2 films with Ce, Y or Zr: 7.7 times as large on 5 values (mark 50%). This missed our marks. Films switch by nuclei and moving walls.", "Barriers have no measured values. Other dopants weren't checked, nor the effects of vacancies or strain.", "VASP's r²SCAN+rVV10 differs by 4% on 22 barriers (of 74 meV per formula unit on average).", "In undoped crystals, on 24 barriers (of 106 meV per formula unit on average), the differences from the RPA are 5% for r²SCAN+rVV10, 7% for r²SCAN, 5% for PBEsol, 9% for LDA and 12% for HSE06.", "The free path is searched twice, the second time harder, and the lower sound one is kept. ", "Our DFT code warns that the Berry phases' mesh is coarse, but 2×2×4 k-points changed 15 polarisations by 0.3% at most.", "Another quasi-random arrangement of the dopants changed 48 uniform barriers by 11% on average, and 37 meV per formula unit at most."], "starting_state": {"r²SCAN+rVV10": {"a_b_c_A": [5.248, 4.989, 5.058], "angles_deg": [90.0, 88.9, 90.0], "volume_per_cation_site_A3": 33.11, "by_element": {"Hf": {"coordination": 6.8, "bond_A": 2.126, "bader_charge_e": 2.73}, "Zr": {"coordination": 6.8, "bond_A": 2.139, "bader_charge_e": 2.69}, "O": {"coordination": 3.4, "bond_A": 2.131, "bader_charge_e": -1.35}}, "mean_anion_shifts_from_fluorite_A": {"tetragonal_along_a": 0.354, "polar_along_c": 0.295, "antipolar_along_c": 0.294}, "mean_stress_in_the_plane_GPa": -4.1}, "gap_eV": {"r²SCAN+rVV10": 4.6, "HSE06": 5.74}}, "uniform_reversal": {"by the tetragonal structure": {"motion": "The threefold oxygens go back through their fluorite sites, and the same layers end polar.", "barrier_meV_per_formula_unit": {"r²SCAN+rVV10": 66.9, "r²SCAN": 65.1, "PBEsol": 63.2, "LDA": 61.5, "HSE06": 62.0}, "polarisation_uC_per_cm2": {"r²SCAN+rVV10": 56.2, "r²SCAN": 54.3, "PBEsol": 56.7, "LDA": 58.9}, "steepest_slope_as_a_field_there_and_back_MV_per_cm": {"r²SCAN+rVV10": [15.0, 15.2], "r²SCAN": [14.0, 14.0], "PBEsol": [14.3, 14.4], "LDA": [15.1, 15.1]}, "reversed_state's_energy_meV_per_formula_unit": {"r²SCAN+rVV10": -0.1, "r²SCAN": 0.0, "PBEsol": -0.1, "LDA": -0.1}, "r²SCAN+rVV10": {"tetragonal_minimum": "yes", "polarisation_normal_to_the_film_uC_per_cm2": 40.8, "anions'_mean_travel_against_the_cations_A": 0.59, "effective_charge_of_an_anion_over_that_travel_e": -1.97, "images": {"charge_switched_uC_per_cm2": [0.0, 7.8, 15.5, 23.8, 34.8, 42.9, 56.3, 69.6, 77.6, 88.6, 96.9, 104.6, 112.3], "energy_meV_per_formula_unit": [0.0, 9.4, 31.1, 54.8, 66.9, 63.0, 56.3, 66.8, 55.2, 31.0, 9.4, -0.1], "largest_force_left_eV_per_A": 0.05}}, "top": {"r²SCAN+rVV10": {"a_b_c_A": [5.231, 4.989, 5.092], "angles_deg": [89.9, 88.8, 89.9], "volume_per_cation_site_A3": 33.22, "by_element": {"Hf": {"coordination": 6.3, "bond_A": 2.117, "bader_charge_e": 2.73}, "Zr": {"coordination": 6.4, "bond_A": 2.131, "bader_charge_e": 2.69}, "O": {"coordination": 3.2, "bond_A": 2.123, "bader_charge_e": -1.36}}, "mean_anion_shifts_from_fluorite_A": {"tetragonal_along_a": 0.295, "polar_along_c": 0.104, "antipolar_along_c": 0.078}}, "gap_eV": {"r²SCAN+rVV10": 4.95, "HSE06": 6.11}}}, "with the layers changing roles": {"motion": "The spacer layers turn polar as the polar ones turn into spacers. Halfway is the Pbcn structure, or the tetragonal one where the antipolar shift vanishes.", "barrier_meV_per_formula_unit": {"r²SCAN+rVV10": 62.7, "r²SCAN": 42.2, "PBEsol": 58.5, "HSE06": 32.4}, "HSE06_along_the_band": {"about": "The r²SCAN+rVV10 top is image 3, where the start is 0. HSE06 was run on each inner image whose r²SCAN+rVV10 energy over the start is positive and exceeds 80% of HSE06's at that top, and its highest counts as its top. Its own path wasn't relaxed.", "energy_by_image_meV_per_formula_unit": {"2": 28.8, "3": 32.4, "4": 26.5, "5": 19.7, "6": 17.4, "7": 20.1, "8": 23.7, "9": 26.9, "10": 28.7}}, "polarisation_uC_per_cm2": {"r²SCAN+rVV10": 56.1, "r²SCAN": 54.2, "PBEsol": 56.7, "LDA": 58.8}, "steepest_slope_as_a_field_there_and_back_MV_per_cm": {"r²SCAN+rVV10": [13.1, 12.8], "r²SCAN": [11.0, 12.1], "PBEsol": [12.6, 14.2], "LDA": [15.2, 16.5]}, "reversed_state's_energy_meV_per_formula_unit": {"r²SCAN+rVV10": -0.6, "r²SCAN": -0.6, "PBEsol": -0.5, "LDA": -0.6}, "antipolar_shift_near_halfway_A": {"r²SCAN+rVV10": 0.28, "r²SCAN": 0.28, "PBEsol": 0.27, "LDA": 0.25}, "r²SCAN+rVV10": {"polarisation_normal_to_the_film_uC_per_cm2": 40.8, "anions'_mean_travel_against_the_cations_A": 0.59, "effective_charge_of_an_anion_over_that_travel_e": -1.97, "images": {"charge_switched_uC_per_cm2": [0.0, 10.6, 22.9, 36.6, 42.3, 49.6, 55.6, 61.3, 64.9, 68.5, 84.9, 99.9, 112.2], "energy_meV_per_formula_unit": [0.0, 15.2, 47.3, 62.8, 61.4, 57.8, 56.6, 57.5, 59.3, 60.6, 49.7, 20.7, -0.6], "largest_force_left_eV_per_A": 0.07}}, "top": {"r²SCAN+rVV10": {"a_b_c_A": [5.431, 4.989, 5.146], "angles_deg": [90.0, 86.1, 90.0], "volume_per_cation_site_A3": 34.78, "by_element": {"Hf": {"coordination": 6.0, "bond_A": 2.095, "bader_charge_e": 2.73}, "Zr": {"coordination": 6.2, "bond_A": 2.118, "bader_charge_e": 2.7}, "O": {"coordination": 3.1, "bond_A": 2.109, "bader_charge_e": -1.36}}, "mean_anion_shifts_from_fluorite_A": {"tetragonal_along_a": 0.418, "polar_along_c": 0.109, "antipolar_along_c": 0.25}, "mean_stress_in_the_plane_GPa": -0.7}, "gap_eV": {"r²SCAN+rVV10": 4.88, "HSE06": 6.03}}}, "across the cation planes": {"motion": "The threefold oxygens go on through a plane of cations, by the Pbcm structure. That moves charge the opposite way to the other two routes.", "barrier_meV_per_formula_unit": {"r²SCAN+rVV10": 139.9, "r²SCAN": 153.8, "PBEsol": 144.5, "LDA": 140.2, "HSE06": 171.5}, "polarisation_uC_per_cm2": {"r²SCAN+rVV10": 66.3, "r²SCAN": 67.6, "PBEsol": 66.0, "LDA": 65.8}, "steepest_slope_as_a_field_there_and_back_MV_per_cm": {"r²SCAN+rVV10": [15.0, 15.0], "r²SCAN": [16.0, 16.0], "PBEsol": [15.5, 15.6], "LDA": [15.6, 15.7]}, "reversed_state's_energy_meV_per_formula_unit": {"r²SCAN+rVV10": -0.6, "r²SCAN": -0.5, "PBEsol": -0.5, "LDA": -0.6}, "r²SCAN+rVV10": {"polarisation_normal_to_the_film_uC_per_cm2": 48.2, "anions'_mean_travel_against_the_cations_A": 0.675, "effective_charge_of_an_anion_over_that_travel_e": -2.03, "images": {"charge_switched_uC_per_cm2": [0.0, 7.8, 18.4, 32.3, 48.6, 66.2, 84.1, 100.4, 114.3, 124.8, 132.6], "energy_meV_per_formula_unit": [0.0, 8.5, 35.6, 78.6, 121.3, 139.8, 120.7, 77.3, 34.5, 7.7, -0.6], "largest_force_left_eV_per_A": 0.03}}, "top": {"r²SCAN+rVV10": {"a_b_c_A": [5.279, 4.989, 4.947], "angles_deg": [90.0, 89.8, 90.0], "volume_per_cation_site_A3": 32.57, "by_element": {"Hf": {"coordination": 6.1, "bond_A": 2.111, "bader_charge_e": 2.72}, "Zr": {"coordination": 6.1, "bond_A": 2.126, "bader_charge_e": 2.68}, "O": {"coordination": 3.0, "bond_A": 2.104, "bader_charge_e": -1.35}}, "mean_anion_shifts_from_fluorite_A": {"tetragonal_along_a": 0.371, "polar_along_c": 0.618, "antipolar_along_c": 0.618}, "mean_stress_in_the_plane_GPa": -0.7}, "gap_eV": {"r²SCAN+rVV10": 4.68, "HSE06": 5.7}}}}, "easiest_uniform_route": {"r²SCAN+rVV10": "with the layers changing roles", "r²SCAN": "with the layers changing roles", "PBEsol": "with the layers changing roles", "LDA": "by the tetragonal structure", "HSE06": "with the layers changing roles"}, "lowest_free_path_found": {"search": "PET-MAD relaxed 14 paths, towards 3 reversed states. The one that was kept, by its r²SCAN+rVV10 top, began as the route across the cation planes, taken by single rows of oxygen. It has 5 high summits in PET-MAD, of which r²SCAN+rVV10 refined 1.", "barrier_meV_per_formula_unit": {"r²SCAN+rVV10": 52.4, "PBEsol": 52.2, "LDA": 51.7}, "PET-MAD": {"deepest_well_on_the_way_under_both_polar_states_meV_per_formula_unit": 20}, "r²SCAN+rVV10": {"barrier_eV_per_cell": 1.68, "barrier_over_the_lowest_uniform_one": 0.84, "rows_of_oxygen_at_the_top": {"under a fifth of the way": 5, "on their way": 3, "over four fifths of the way": 0}}, "top": {"r²SCAN+rVV10": {"a_b_c_A": [5.239, 4.989, 5.04], "angles_deg": [90.3, 89.2, 90.3], "volume_per_cation_site_A3": 32.93, "by_element": {"Hf": {"coordination": 6.7, "bond_A": 2.124, "bader_charge_e": 2.73}, "Zr": {"coordination": 6.7, "bond_A": 2.139, "bader_charge_e": 2.69}, "O": {"coordination": 3.4, "bond_A": 2.128, "bader_charge_e": -1.35}}, "mean_anion_shifts_from_fluorite_A": {"tetragonal_along_a": 0.357, "polar_along_c": 0.451, "antipolar_along_c": 0.453}, "mean_stress_in_the_plane_GPa": -2.9}, "gap_eV": {"r²SCAN+rVV10": 4.61, "HSE06": 5.73}}}, "changes": {"from": "Hf0.5Zr0.5O2, as a (101) film at 0% biaxial strain", "the barrier to uniform reversal by the tetragonal structure, in meV per formula unit": {"r²SCAN+rVV10": 3.3, "r²SCAN": 2.6, "PBEsol": 2.8, "LDA": 3.3, "HSE06": 0.9, "methods_agree_on_the_sign": "too close to tell"}, "the barrier to uniform reversal with the layers changing roles, in meV per formula unit": {"r²SCAN": -13.6, "HSE06": -11.2, "methods_agree_on_the_sign": "yes"}, "the barrier to uniform reversal across the cation planes, in meV per formula unit": {"r²SCAN+rVV10": -14.0, "PBEsol": -13.3, "LDA": -14.5, "HSE06": -13.7, "methods_agree_on_the_sign": "yes"}, "the barrier on the lowest free path found, in meV per formula unit": {"r²SCAN+rVV10": -4.9, "LDA": -4.6, "methods_agree_on_the_sign": "yes"}, "the polarisation that reverses by the tetragonal structure, in μC/cm²": {"r²SCAN+rVV10": 2.3, "r²SCAN": 2.3, "PBEsol": 2.2, "LDA": 2.2, "methods_agree_on_the_sign": "yes"}, "the polarisation that reverses across the cation planes, in μC/cm²": {"r²SCAN+rVV10": -1.0, "r²SCAN": -0.9, "PBEsol": -0.9, "LDA": -1.0, "methods_agree_on_the_sign": "yes"}}, "r²SCAN+rVV10_structure_at_the_top_with_the_layers_changing_roles": {"cell_A": [[10.859, 0.006, 0.258], [0.0, 9.979, 0.0], [0.463, 0.006, 10.282]], "fractional_positions": {"Hf": "0.0197 0.9944 0.0177; 0.0196 0.9937 0.5180; 0.9810 0.2362 0.7560; 0.0197 0.4934 0.5188; 0.9797 0.7376 0.2579; 0.2711 0.2564 0.5176; 0.2708 0.7570 0.5187; 0.4803 0.2377 0.2562; 0.4816 0.2380 0.7582; 0.5196 0.4942 0.0177; 0.5199 0.4930 0.5180; 0.4800 0.7362 0.2560; 0.7309 0.0132 0.7574; 0.7701 0.2548 0.0169; 0.7687 0.2561 0.5184; 0.7703 0.7562 0.0176", "Zr": "0.9809 0.2372 0.2576; 0.0163 0.4946 0.0167; 0.9820 0.7376 0.7564; 0.2315 0.0117 0.2571; 0.2321 0.0150 0.7563; 0.2664 0.2568 0.0181; 0.2306 0.5128 0.2577; 0.2322 0.5134 0.7561; 0.2659 0.7545 0.0171; 0.5174 0.9937 0.0178; 0.5178 0.9948 0.5172; 0.4830 0.7365 0.7571; 0.7308 0.0140 0.2562; 0.7305 0.5137 0.2568; 0.7326 0.5120 0.7575; 0.7670 0.7580 0.5189", "O": "0.1428 0.1332 0.1249; 0.0842 0.1196 0.3724; 0.1435 0.1378 0.6239; 0.0856 0.1226 0.8727; 0.0877 0.3886 0.1697; 0.1819 0.3972 0.4247; 0.0858 0.3916 0.6748; 0.1829 0.3993 0.9217; 0.1422 0.6349 0.1266; 0.0814 0.6185 0.3715; 0.1442 0.6361 0.6229; 0.0880 0.6243 0.8737; 0.0868 0.8886 0.1707; 0.1829 0.8973 0.4237; 0.0883 0.8916 0.6720; 0.1831 0.9001 0.9223; 0.3932 0.1143 0.1259; 0.3354 0.1295 0.3726; 0.3941 0.1173 0.6251; 0.3368 0.1303 0.8722; 0.3361 0.3575 0.1736; 0.4324 0.3535 0.4215; 0.3384 0.3598 0.6716; 0.4333 0.3535 0.9219; 0.3937 0.6123 0.1255; 0.3330 0.6316 0.3721; 0.3943 0.6149 0.6238; 0.3369 0.6283 0.8727; 0.3370 0.8574 0.1726; 0.4333 0.8514 0.4219; 0.3394 0.8613 0.6714; 0.4327 0.8517 0.9223; 0.6432 0.1381 0.1247; 0.5841 0.1228 0.3722; 0.6446 0.1361 0.6256; 0.5860 0.1204 0.8713; 0.5852 0.3915 0.1725; 0.6825 0.3981 0.4231; 0.5875 0.3893 0.6716; 0.6827 0.3965 0.9232; 0.6429 0.6374 0.1244; 0.5827 0.6206 0.3725; 0.6433 0.6338 0.6253; 0.5868 0.6207 0.8733; 0.5855 0.8912 0.1740; 0.6828 0.8998 0.4224; 0.5901 0.8901 0.6715; 0.6839 0.8973 0.9224; 0.8935 0.1143 0.1246; 0.8337 0.1309 0.3730; 0.8941 0.1137 0.6247; 0.8360 0.1282 0.8720; 0.8373 0.3607 0.1696; 0.9316 0.3536 0.4234; 0.8374 0.3573 0.6732; 0.9330 0.3508 0.9208; 0.8931 0.6163 0.1256; 0.8327 0.6328 0.3713; 0.8939 0.6135 0.6248; 0.8375 0.6274 0.8742; 0.8367 0.8595 0.1719; 0.9333 0.8541 0.4217; 0.8382 0.8604 0.6732; 0.9333 0.8525 0.9232"}}, "run_times": ["tighter r²SCAN+rVV10 relaxations of the phases in our DFT code, 6 runs (96 atoms): 61 to 124 s each on 8 vCPUs (AMD EPYC 9755, Intel Xeon).", "one route's r²SCAN+rVV10 relaxations and elastic bands in our DFT code, with starts and steps from PET-MAD, 3 runs (96 atoms): 527 to 833 s each on 8 vCPUs (AMD EPYC 9755).", "a search for paths with PET-MAD, and its r²SCAN+rVV10 saddles in our DFT code, 2 runs (96 atoms): 884 to 2,069 s each on 16 vCPUs (Intel Xeon 6975P-C, Intel Xeon Platinum 8488C).", "r²SCAN+rVV10 single points in our DFT code, with a search for lower electronic states and Bader charges (96 atoms): 2,596 s on 8 vCPUs (AMD EPYC 9755).", "the phases, bands and saddle relaxed again in r²SCAN, in our DFT code, with steps from PET-MAD (96 atoms): 2,174 s on 8 vCPUs (AMD EPYC 9755).", "tighter r²SCAN relaxations of the phases in our DFT code (96 atoms): 284 s on 8 vCPUs (AMD EPYC 9755).", "r²SCAN single points in our DFT code, with a search for lower electronic states (96 atoms): 1,033 s on 8 vCPUs (AMD EPYC 9755).", "the phases, bands and saddle relaxed again in PBEsol, in our DFT code, with steps from PET-MAD (96 atoms): 1,218 s on 8 vCPUs (AMD EPYC 9755).", "tighter PBEsol relaxations of the phases in our DFT code (96 atoms): 281 s on 8 vCPUs (AMD EPYC 9755).", "PBEsol single points in our DFT code, with a search for lower electronic states (96 atoms): 223 s on 8 vCPUs (AMD EPYC 9755).", "the phases, bands and saddle relaxed again in LDA, in our DFT code, with steps from PET-MAD (96 atoms): 1,459 s on 8 vCPUs (AMD EPYC 9755).", "tighter LDA relaxations of the phases in our DFT code (96 atoms): 162 s on 8 vCPUs (AMD EPYC 9755).", "LDA single points in our DFT code, with a search for lower electronic states (96 atoms): 177 s on 8 vCPUs (AMD EPYC 9755).", "HSE06 single points in our DFT code, with a search for lower electronic states, 2 runs (96 atoms): 71 to 76 s each on one H100.", "r²SCAN+rVV10 single points in our DFT code, with a search for lower electronic states and Berry phases (96 atoms): 2,198 s on 8 vCPUs (AMD EPYC 9755).", "r²SCAN single points in our DFT code, with a search for lower electronic states and Berry phases (96 atoms): 2,066 s on 8 vCPUs (AMD EPYC 9755).", "PBEsol single points in our DFT code, with a search for lower electronic states and Berry phases (96 atoms): 512 s on 8 vCPUs (AMD EPYC 9755).", "LDA single points in our DFT code, with a search for lower electronic states and Berry phases (96 atoms): 560 s on 8 vCPUs (AMD EPYC 9755)."]}